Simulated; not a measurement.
{"formula": "La4CoSn2", "space_group": "P2_1/m", "property": "Mössbauer parameters", "of": {"nucleus": "119Sn"}, "method": {"name": "r²SCAN", "program": "dft", "known_error": "In our tests its isomer shifts missed 27 measured ones by 0.12 mm/s on average, and its splittings were typically a quarter off, and too large for tin(II)."}, "notes": ["The parameters are for atoms at rest. Velocities are for the γ ray of 23.87 keV. The splitting has the sign of eQVzz, for the excited level's tabulated quadrupole moment Q of −132 mb (Stone, IAEA, INDC(NDS)-0833, 2021). A site's number counts its element's sites in the structure's order.", "The isomer shift is against CaSnO₃ or SnO₂, from the density at the nucleus by a straight line that is fitted to the measured shifts of 27 sites. How well it ranks similar crystals hasn't been tested.", "Spin–orbit coupling is left out, which can move the gradients at and beside Sn. In our tests it moved some heavy elements' by next to nothing, and Bi's in Bi₂Se₃ by over half.", "The remaining notes are on the crystal's structure and ground state.", "r²SCAN puts the magnetic metals Cr, Fe and Co too low in energy beside many of their compounds, so one that has been made can seem unstable, most of all where that element is among its competing phases."], "structure": {"cell": {"a": 6.505, "b": 7.158, "c": 9.674, "beta": 104.04}, "sites": [["La", "2e", 0.2017, 0.25, 0.0848], ["La", "2e", 0.715, 0.25, 0.6079], ["La", "4f", 0.2256, 0.0013, 0.7449], ["Co", "2e", 0.9742, 0.25, 0.8402], ["Sn", "2e", 0.1956, 0.25, 0.4384], ["Sn", "2e", 0.6491, 0.25, 0.9462]], "relaxed_in": "r²SCAN", "starting_structure": "a calculated one from the Alexandria database"}, "values": {"sites": {"Sn1": {"isomer_shift_mm_per_s": 1.9, "quadrupole_splitting_mm_per_s": -0.82, "Vzz_1e21_V_per_m2": 9.39, "asymmetry": 0.54, "Vzz_axis": "at 52° to its shortest bond (to La)"}, "Sn2": {"isomer_shift_mm_per_s": 1.85, "quadrupole_splitting_mm_per_s": -1.14, "Vzz_1e21_V_per_m2": 13.7, "asymmetry": 0.17, "Vzz_axis": "along b"}}, "mean_isomer_shift_mm_per_s": 1.88}, "ground_state": {"method": "r²SCAN", "program": "dft", "energy_above_hull_meV_per_atom": 62, "magnetic_order": "none"}, "notes_on_the_results": {"notes": ["By Löwdin's projections, Sn1's valence shell holds 1.43 s and 3.23 p electrons, of which the p orbital along the axis of Vzz holds 1.04 electrons, and the two across it 1.10 each on average; Sn2's valence shell holds 1.41 s and 3.16 p electrons, of which the p orbital along the axis of Vzz holds 1.01 electrons, and the two across it 1.08 each on average. These counts move charge from anions to cations, so they compare only between sites with like neighbours, and to about 0.03 electron. In our tests an imbalance of under 0.2 electron followed the gradient poorly. In a few test crystals an s electron was worth about +3.6 mm/s of shift, and a p electron −0.4."]}, "run_times": {"this_property": ["r²SCAN single point with electric field gradients, 2 runs (14 atoms): 25 s (216 k-points) and 35 s (420 k-points) on 16 vCPUs (AMD EPYC).", "r²SCAN single point (14 atoms, 216 k-points): 36 s on 16 vCPUs (AMD EPYC).", "Together these used 26 vCPU-minutes."]}}